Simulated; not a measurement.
{"formula": "Ti3Co2Ga4", "space_group": "C2/m", "property": "magnetic ground state among collinear orders", "method": {"name": "r²SCAN", "program": "dft", "known_error": "On metals of V to Ni other than oxides and halides in our tests, it told rightly whether a magnet has a net moment or is an antiferromagnet in 82 of 96, made strong magnets' net moments 14% too large on average, and gave moments to 13 of 22 that have no magnetic order. Its competing phases and elements may have used any of our builds. Put on one zero, their energies agreed within 0.13 meV per atom in nine of ten, but about one magnetic run in fifty ended in another state."}, "notes": ["The moments are spins alone, and a site's is that within a sphere whose radius is about 0.4 of its atom's shortest bond.", "A label such as Ti1 counts that element's sites, in the structure's order.", "r²SCAN puts the magnetic metals Cr, Fe and Co too low in energy beside many of their compounds, so one that has been made can seem unstable, most of all where that element is among its competing phases.", "Plain r²SCAN's moments in the antiferromagnetic metals that we tested were about right where the measured ones are large, but 1 to 2 μB too high where those are about 2 μB or less. Plain r²SCAN also gives moments, small or large, to many metals that have no magnetic order."], "caution": "Some of these results are doubtful; see the notes after them.", "structure": {"cell": {"a": 9.249, "b": 4.163, "c": 7.728, "beta": 120.2}, "sites": [["Ti", "2a", 0, 0, 0], ["Ti", "4i", 0.3398, 0, 0.332], ["Co", "4i", 0.3928, 0, 0.7254], ["Ga", "4i", 0.0834, 0, 0.4077], ["Ga", "4i", 0.3068, 0, 0.9654]], "relaxed_in": "r²SCAN", "starting_structure": "a calculated one from the Alexandria database"}, "values": {"magnetic_order": "antiferromagnetic", "kind_of_order_is_decided_in_this_method": true, "net_moment_μB_per_formula_unit": 0.0, "site_moments_μB": {"Ti1": [0.09, -0.09], "Ti2": [0.32, -0.32], "Co": [1.05, -1.05]}, "list_of_orders": [{"order": "the ground state's order (spins opposed in none of the Co–Ti2 pairs at 2.71 Å, half at 2.86 Å, all of the Co–Co pairs at 3.67 Å and all of the Ti2–Ti2 pairs at 4.18 Å)", "energy_meV_per_magnetic_atom": -23}, {"order": "spins opposed in none of the Co–Ti2 pairs at 2.71 Å, half at 2.86 Å, none of the Co–Co pairs at 3.67 Å and all of the Ti2–Ti2 pairs at 4.18 Å (0.8 μB on Co)", "energy_meV_per_magnetic_atom": -15.0}, {"order": "spins opposed in none of the Co–Ti2 pairs at 2.71 Å, half at 2.86 Å, all of the Co–Co pairs at 3.67 Å and none of the Ti2–Ti2 pairs at 4.18 Å (0.8 μB on Co)", "energy_meV_per_magnetic_atom": -6.9}, {"order": "spins opposed in all of the Co–Ti2 pairs at 2.71 Å, none of the Co–Ti1 pairs at 2.78 Å, none of the Co–Ti2 pairs at 2.86 Å, none of the Co–Co pairs at 3.67 Å and none of the Ti2–Ti2 pairs at 4.18 Å (0.7 μB on Co)", "energy_meV_per_magnetic_atom": -0.8}, {"order": "parallel spins (0.5 μB on Co)", "energy_meV_per_magnetic_atom": 0}]}, "ground_state": {"method": "r²SCAN", "program": "dft", "energy_above_hull_meV_per_atom": 74}, "notes_on_the_results": {"notes": ["By their coarse meshes of k-points, the list's energies can be several meV off.", "The crystal's relaxation moved far from the starting structure.", "Spins are opposed in all of the Co–Co pairs at 3.67 Å and in half at 3.77 Å. The spins form (1 1 −1) layers 1.2 to 2.4 Å apart, two up and two down.", "This is the lowest state found from 28 collinear starts. The list's distances and energies, per Co, are from rougher runs with fewer k-points, on the structure relaxed from parallel spins. With the two compared states relaxed and with the full k-points, this state lies 30 meV per Co below parallel spins. The list leaves out further states, from −6.1 up.", "In its magnetic order, a distortion strains the crystal by up to 0.3% and shifts atoms by up to 0.02 Å, which is averaged out in the structure that is given."]}}